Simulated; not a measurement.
{"formula": "CuAu8Zn2", "space_group": "C2/m", "property": "relaxed structure and formation energy", "method": {"name": "r²SCAN", "program": "dft", "known_error": "On alloys and other crystals with few anions or none in our tests, it missed measured formation enthalpies by 0.05 eV per atom and volumes by 1.5% on average. Its competing phases and elements may have used any of our builds. Put on one zero, their energies agreed within 0.13 meV per atom in nine of ten, but about one magnetic run in fifty ended in another state."}, "notes": ["A learned potential took the relaxation's first steps, and DFT finished it. No distortion of lower symmetry was looked for, except any that an order of spins or orbitals brings, so the crystal may be unstable against one.", "The values with spin–orbit coupling rest on a further run, with no atom moved. All the others leave it out.", "The hull is built from a list of measured and predicted phases of these elements, in the same method. Most of those were relaxed by a learned potential and then loosely by DFT, which in a few left the potential's cell as it was.", "In our tests the cohesive energies of 22 transition metals missed by 0.4 eV per atom on average, and a compound carries its elements' errors in proportion.", "The states at the Fermi level are averaged over about 0.1 eV.", "A label such as Au1 counts that element's sites, in the structure's order.", "The formation energy is relative to fcc Cu, fcc Au and hcp Zn.", "Our list of phases has no other structure of this formula, so none was compared."], "structure": {"cell": {"a": 14.237, "b": 4.14, "c": 6.477, "beta": 109.08}, "sites": [["Cu", "2a", 0, 0, 0], ["Au", "4i", 0.1005, 0, 0.4517], ["Au", "4i", 0.1763, 0, 0.9231], ["Au", "4i", 0.3538, 0, 0.7966], ["Au", "4i", 0.4577, 0, 0.266], ["Zn", "4i", 0.2808, 0, 0.3517]], "relaxed_in": "r²SCAN", "before_relaxation": {"source": "a calculated one from the Alexandria database", "space_group": "C2/m", "cell": {"a": 14.218, "b": 4.247, "c": 6.576, "beta": 109.43}, "sites": [["Cu", "2a", 0, 0, 0], ["Au", "4i", 0.0994, 0, 0.4494], ["Au", "4i", 0.1769, 0, 0.9231], ["Au", "4i", 0.3558, 0, 0.8001], ["Au", "4i", 0.4557, 0, 0.2682], ["Zn", "4i", 0.2789, 0, 0.3545]]}}, "values": {"formation_energy_eV_per_atom": -0.1, "energy_above_hull_meV_per_atom": 21, "cohesive_energy_eV_per_atom": 3.21, "band_gap_eV": 0.0, "states_at_fermi_level_per_eV_per_atom": 0.26, "unenhanced_sommerfeld_coefficient_mJ_per_K2_per_mol_of_atoms": 0.61, "density_g_per_cm3": 16.29, "volume_Å3_per_atom": 16.4, "magnetic_order": "none", "formation_energy_with_spin_orbit_eV_per_atom": -0.106, "band_gap_with_spin_orbit_eV": 0.0, "states_at_fermi_level_with_spin_orbit_per_eV_per_atom": 0.27, "dimensions_of_bonding": 3, "is_polar": false, "nearest_neighbours_Å": {"Au–Zn": 2.69, "Cu–Au": 2.71}, "neighbours": {"Cu": "12 Au at 2.71 to 2.93 Å [cuboctahedron]", "Au1": "3 Zn (2 at 2.71 and 1 at 2.85 Å), 1 Cu at 2.81 Å and 8 Au at 2.82 to 3.12 Å", "Au2": "3 Zn (1 at 2.69 and 2 at 2.92 Å), 1 Cu at 2.71 Å and 8 Au at 2.81 to 2.90 Å [cuboctahedron]", "Au3": "3 Zn (1 at 2.73 and 2 at 2.77 Å), 7 Au at 2.82 to 2.91 Å and 2 Cu at 2.93 Å [cuboctahedron]", "Au4": "1 Zn at 2.75 Å, 9 Au at 2.81 to 3.05 Å and 2 Cu at 2.88 Å [cuboctahedron]", "Zn": "10 Au at 2.69 to 2.92 Å and 2 Zn at 3.14 Å [cuboctahedron]"}, "shortest_distances_of_other_pairs_Å": {"Cu–Zn": 3.9}, "lowest_mixture_of_other_formulas": [{"formula": "Au3Zn", "space_group": "Cmce", "share_of_atoms": 0.727, "formation_energy_eV_per_atom": -0.149, "structure_is_from": "the Materials Project"}, {"formula": "CuAu2", "space_group": "I4/mmm", "share_of_atoms": 0.273, "formation_energy_eV_per_atom": -0.046, "structure_is_from": "Alexandria"}], "energy_above_that_mixture_meV_per_atom": 21}, "notes_on_the_results": {"notes": ["No lower state came from starting with parallel spins."]}, "run_times": {"relaxation_and_ground_state": ["The learned potential PET-MAD, first guess at the structure, which DFT may not use (11 atoms): 11 s on 4 vCPUs (AMD EPYC).", "r²SCAN single point, 2 runs (11 atoms): 14 s (200 k-points, light settings) and 15 s (60 k-points, spin-polarised) on 4 vCPUs (AMD EPYC).", "r²SCAN single point, 3 runs (11 atoms): from 9 s (200 k-points, spin-polarised, light settings) to 17 s (512 k-points) on 16 vCPUs, summing to 36 s.", "r²SCAN relaxation, 2 runs (11 atoms, 6 steps): 14 s (225 k-points) and 28 s (512 k-points) on 16 vCPUs (AMD EPYC).", "r²SCAN single point with band energies (11 atoms, 270 k-points, bands at 366 k-points): 26 s on 16 vCPUs (Intel Xeon).", "r²SCAN single point with density of states (11 atoms, 135 k-points, 1,080-point k-mesh for the density of states): 12 s on 16 vCPUs (AMD EPYC).", "r²SCAN+SOC single point with density of states (11 atoms, 135 k-points, 1,080-point k-mesh for the density of states): 53 s on 16 vCPUs (AMD EPYC).", "Together these used 48 vCPU-minutes."]}}